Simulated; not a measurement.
{"material": "amorphous Al₇₅Te₂₅ oxide", "family": "optical oxide films and glasses", "design": {"base": "Al", "second": "Te", "second_percent": 25, "third": null, "third_percent": 0, "fourth": null, "fourth_percent": 0}, "nominal_atomic_percent": {"Al": 28.57, "O": 61.9, "Te": 9.52}, "method": "One cell of this glass, which learned potentials quenched from the melt and DFT then relaxed. One cell's values scatter about the glass's. Springs kept the hot anions from pairing. So fast a quench leaves more disorder than a real glass has, and the composition may really crystallise or unmix. VASP then calculated the cells in r²SCAN+rVV10 at one k-point, without spin. A cell counts as relaxed if no force is over 0.15 eV/Å. A learned potential proposes how the ions follow a strain or a field, and directions in which it slides are pinned. That can leave one cell's modulus a fifth too high. The moduli are Voigt's averages, an upper bound. Neighbours are counted within 1.32 times the cation's usual distance to its three nearest anions, and their means are over the cations. The mean bond length averages each kind of bond's median. The formation energy is from the elements' crystals and molecules, whose runs had their own cutoff and k-meshes, with no correction. The electrons' responses are plain r²SCAN's. The spectrum is of independent electrons on a finer mesh, with the empty bands raised by HSE06's shift. Tauc's line is fitted where α is 30,000 to 200,000 per cm, and no gap is given where it ends well below the cells' lowest transitions. The index is at 633 nm, from ε∞ in a finite field, with that spectrum's dispersion.", "check_against_measurements": {"summary": "Against measurements on dense films and bulk glasses of oxides and oxynitrides, this method's mean error, and its root-mean-square error in a change, were: density 1% low and 5% (45 cases); Young's modulus 18% low and 21% (29 cases); index 1% high and 3% (34 cases); dielectric constant κ 3% low and 37% (76 cases); Tauc gap 13% low and 23% (31 cases, and 1 with no value). Over amorphous materials of all sorts, they were 1% high and 2% for 50 bond lengths, and 1% high and 13% for 53 coordination numbers. No formation energy or thermal conductivity was compared.", "properties": {"density": {"bar": "met", "least_change_taken_as_resolved": "12%"}, "Young's modulus": {"bar": "missed, with an error in a change of 21% (23% among films), against a bar of 11% and 64% for predicting no change", "least_change_taken_as_resolved": "26%"}, "refractive index": {"bar": "missed, with an error in a change of 4.1% among films, against a bar of 3.5% and 19% for predicting no change", "least_change_taken_as_resolved": "7%"}, "dielectric constant κ": {"bar": "missed, with an error in a change of 37% (45% among films), against a bar of 15% and 90% for predicting no change", "least_change_taken_as_resolved": "57%"}, "Tauc gap": {"bar": "missed, with an error in a change of 23%, against a bar of 9% and 39% for predicting no change", "least_change_taken_as_resolved": "26%"}, "mean bond length": {"bar": "missed, with an error in a change of 2.7% among films, against a bar of 2% and 22% for predicting no change", "least_change_taken_as_resolved": "4%"}, "mean coordination number": {"bar": "missed, with an error in a change of 13% (15% among films), against a bar of 10% and 69% for predicting no change", "least_change_taken_as_resolved": "17%"}}}, "atoms_in_the_cell": {"Al": 28, "O": 60, "Te": 9}, "density_g_per_cm3": 4.009, "youngs_modulus_gpa": 109.211, "mean_coordination": 4.324, "mean_bond_length_angstrom": 1.83, "formation_energy_ev_per_atom": -2.617, "static_dielectric_constant": 10.056, "refractive_index": 1.825, "tauc_gap_ev": 4.269, "bulk_modulus_gpa": 75.534, "shear_modulus_gpa": 43.371, "electronic_dielectric_constant": 3.232, "hse06_gap_between_levels_at_gamma_ev": 4.74, "failures": [], "structure_from_the_learned_potential": {"cubic_cell_side_angstrom": 10.548, "positions_angstrom": {"Al": [[5.095, 7.716, 8.29], [3.341, 6.345, 6.643], [4.874, 4.17, 1.538], [9.24, 4.243, 6.542], [10.47, 8.335, 3.3], [7.639, 8.614, 8.803], [7.327, 5.21, 4.518], [2.3, 7.519, 4.439], [5.359, 10.495, 8.25], [6.668, 5.811, 10.24], [5.141, 6.867, 3.301], [9.754, 10.283, 9.567], [8.12, 0.982, 7.604], [8.634, 4.559, 1.834], [6.13, 5.019, 7.186], [6.059, 2.921, 8.808], [0.188, 5.116, 3.629], [2.039, 5.95, 9.258], [1.875, 9.538, 0.589], [1.59, 4.429, 1.249], [3.34, 4.219, 3.929], [1.754, 4.183, 6.222], [3.375, 2.148, 0.11], [4.459, 10.031, 0.759], [10.289, 1.62, 1.612], [10.433, 1.659, 6.617], [3.795, 6.868, 0.38], [4.312, 2.237, 6.405]], "O": [[10.416, 5.012, 1.793], [7.671, 5.08, 6.258], [8.772, 7.945, 7.533], [9.743, 5.309, 7.863], [6.521, 6.685, 4.31], [0.908, 10.028, 9.833], [2.24, 6.099, 0.588], [5.302, 1.366, 5.236], [0.887, 2.984, 7.258], [9.294, 0.765, 0.441], [6.491, 7.362, 9.421], [2.477, 7.857, 6.258], [3.778, 7.801, 3.657], [10.018, 0.727, 8.009], [0.685, 8.576, 1.549], [8.226, 0.1, 6.045], [3.943, 9.111, 8.102], [8.171, 5.78, 0.604], [2.263, 5.289, 7.559], [6.283, 3.801, 4.546], [0.267, 0.544, 2.824], [3.052, 3.13, 5.46], [5.133, 3.544, 7.279], [0.122, 4.522, 5.39], [6.565, 4.714, 8.863], [0.952, 2.619, 0.879], [2.399, 2.198, 9.201], [3.69, 6.797, 9.132], [6.713, 3.73, 1.512], [1.41, 9.132, 3.993], [4.484, 5.235, 2.963], [1.749, 4.226, 3.12], [9.004, 8.533, 10.139], [3.248, 3.693, 0.939], [5.076, 6.439, 6.971], [0.799, 0.913, 5.396], [2.832, 5.577, 5.128], [4.446, 2.763, 2.942], [0.823, 7.259, 8.845], [6.266, 9.011, 7.638], [5.102, 2.462, 10.236], [8.865, 2.536, 6.669], [8.07, 10.306, 8.92], [7.436, 9.789, 3.683], [9.543, 8.523, 4.844], [5.495, 10.353, 2.134], [6.39, 1.394, 7.862], [5.127, 5.675, 0.542], [3.021, 0.512, 0.831], [0.757, 6.8, 3.809], [3.226, 10.29, 5.356], [7.792, 2.644, 9.6], [3.426, 8.587, 0.68], [9.042, 7.766, 2.276], [5.955, 7.7, 1.9], [8.771, 4.936, 3.585], [8.908, 2.757, 1.8], [1.066, 4.549, 9.841], [5.488, 10.188, 9.967], [3.894, 0.897, 7.523]], "Te": [[0.637, 2.771, 9.35], [10.388, 6.979, 7.25], [7.813, 8.933, 5.431], [6.058, 2.118, 3.742], [9.944, 7.21, 0.645], [7.443, 1.906, 0.709], [7.053, 9.213, 1.917], [1.889, 0.437, 3.944], [2.575, 9.902, 7.079]]}}, "structure_relaxed_by_dft": {"cubic_cell_side_angstrom": 10.585, "positions_angstrom": {"Al": [[5.13, 7.741, 8.32], [3.348, 6.379, 6.662], [4.888, 4.205, 1.563], [9.277, 4.249, 6.55], [10.498, 8.352, 3.322], [7.677, 8.637, 8.849], [7.365, 5.233, 4.54], [2.297, 7.552, 4.45], [5.386, 10.516, 8.257], [6.687, 5.827, 10.284], [5.155, 6.89, 3.324], [9.777, 10.335, 9.611], [8.158, 0.965, 7.618], [8.68, 4.596, 1.838], [6.15, 5.028, 7.222], [6.09, 2.912, 8.84], [0.203, 5.131, 3.635], [2.056, 5.978, 9.293], [1.866, 9.581, 0.589], [1.61, 4.444, 1.246], [3.35, 4.239, 3.949], [1.765, 4.207, 6.244], [3.406, 2.156, 0.117], [4.452, 10.067, 0.741], [10.321, 1.648, 1.603], [10.49, 1.671, 6.654], [3.803, 6.903, 0.382], [4.326, 2.245, 6.427]], "O": [[10.467, 5.031, 1.799], [7.698, 5.087, 6.288], [8.821, 7.937, 7.607], [9.785, 5.301, 7.881], [6.532, 6.694, 4.338], [0.897, 10.074, 9.87], [2.259, 6.115, 0.593], [5.328, 1.393, 5.252], [0.92, 2.991, 7.29], [9.32, 0.787, 0.442], [6.52, 7.38, 9.459], [2.494, 7.896, 6.262], [3.775, 7.811, 3.658], [10.045, 0.725, 8.032], [0.673, 8.623, 1.56], [8.242, 0.078, 6.059], [3.986, 9.128, 8.039], [8.199, 5.799, 0.607], [2.265, 5.328, 7.583], [6.347, 3.804, 4.555], [0.24, 0.603, 2.859], [3.074, 3.154, 5.486], [5.176, 3.535, 7.302], [0.13, 4.529, 5.404], [6.564, 4.724, 8.908], [0.961, 2.637, 0.869], [2.43, 2.218, 9.243], [3.706, 6.844, 9.169], [6.719, 3.745, 1.507], [1.394, 9.178, 4.013], [4.503, 5.254, 2.994], [1.767, 4.248, 3.124], [9.03, 8.575, 10.21], [3.278, 3.7, 0.948], [5.085, 6.444, 7.011], [0.804, 0.929, 5.414], [2.83, 5.597, 5.153], [4.466, 2.787, 2.975], [0.804, 7.254, 8.891], [6.314, 9.032, 7.67], [5.128, 2.428, 10.259], [8.914, 2.538, 6.688], [8.1, 10.336, 8.953], [7.413, 9.8, 3.703], [9.553, 8.57, 4.849], [5.483, 10.378, 2.122], [6.426, 1.38, 7.895], [5.14, 5.711, 0.557], [3.019, 0.517, 0.824], [0.759, 6.825, 3.824], [3.219, 10.337, 5.357], [7.812, 2.662, 9.64], [3.413, 8.623, 0.676], [9.084, 7.772, 2.295], [5.977, 7.732, 1.931], [8.811, 4.963, 3.599], [8.932, 2.792, 1.774], [1.116, 4.551, 9.872], [5.471, 10.172, 9.973], [3.916, 0.881, 7.525]], "Te": [[0.678, 2.789, 9.379], [10.414, 6.978, 7.304], [7.828, 8.964, 5.435], [6.072, 2.142, 3.759], [9.969, 7.257, 0.666], [7.469, 1.938, 0.709], [7.033, 9.263, 1.928], [1.862, 0.437, 3.954], [2.601, 9.929, 7.076]]}}, "run_times": ["melt and quench on the learned potential PET-MAD-S 1.6 (with VASP's single points, to correct its pressure), 6 runs (97 to 100 atoms): 5,083 to 8,747 s each on 4 vCPUs (AMD EPYC, Intel Xeon).", "r²SCAN+rVV10 relaxation in VASP, 6 runs (97 to 100 atoms): 267 to 523 s each on 16 vCPUs (AMD EPYC, Intel Xeon).", "r²SCAN response to a field in VASP, 4 runs (97 to 100 atoms): 989 to 1,216 s each on 16 vCPUs (AMD EPYC).", "r²SCAN+rVV10 force constants in VASP, 4 runs (97 to 100 atoms): 401 to 551 s each on 16 vCPUs (AMD EPYC).", "r²SCAN+rVV10 elastic constants in VASP, 6 runs (97 to 100 atoms): 519 to 956 s each on 16 vCPUs (AMD EPYC, Intel Xeon).", "HSE06 levels in VASP, 4 runs (97 to 100 atoms): 88 to 130 s each on 16 vCPUs (AMD EPYC, Intel Xeon).", "r²SCAN optical spectrum in VASP, 4 runs (97 to 100 atoms): 326 to 547 s each on 16 vCPUs (AMD EPYC, Intel Xeon)."]}